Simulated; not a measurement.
{"formula": "C12H18Cl4N4Zn", "space_group": "P-1", "property": "Bader charges", "method": {"name": "r²SCAN+rVV10, with Bader's analysis of the density", "program": "our DFT code", "known_error": "In our tests on over 100 crystals, our DFT code's and VASP's mean charges of an element differed by 0.01 e in the median, and by about 0.3 e at most, in perchlorates, where our DFT code's match a calculation with all the electrons."}, "notes": ["Sites are numbered by element in the order of the structure's list, and are given only where an element's atoms differ by 0.05 e or more.", "A Bader charge is not an oxidation state: in a salt it's usually smaller, and in an alloy it also counts how the atoms share the space.", "Our own script averages the atoms' charges, and gives any maximum of the density on a bond between two like atoms of a non-metal or metalloid to those atoms.", "The remaining notes are on the crystal's structure and ground state.", "In a crystal of molecules, the gap in r²SCAN+rVV10 was typically 35 to 45% narrower than by G₀W₀ in our tests."], "structure": {"cell": {"a": 7.335, "b": 7.912, "c": 15.226, "alpha": 79.97, "beta": 80.13, "gamma": 89.25}, "sites": [["N", "2i", 0.1155, 0.3006, 0.003], ["N", "2i", 0.166, 0.7429, 0.9002], ["N", "2i", 0.3199, 0.6587, 0.354], ["N", "2i", 0.3186, 0.4142, 0.4628], ["H", "2i", 0.0544, 0.9136, 0.1729], ["H", "2i", 0.0549, 0.6304, 0.648], ["H", "2i", 0.1112, 0.6966, 0.8522], ["H", "2i", 0.1337, 0.7933, 0.492], ["H", "2i", 0.1613, 0.3526, 0.0527], ["H", "2i", 0.1402, 0.3234, 0.6825], ["H", "2i", 0.2755, 0.1927, 0.8028], ["H", "2i", 0.2654, 0.8876, 0.0314], ["H", "2i", 0.2918, 0.8031, 0.8824], ["H", "2i", 0.2696, 0.7774, 0.3356], ["H", "2i", 0.277, 0.0702, 0.5134], ["H", "2i", 0.2953, 0.0723, 0.6277], ["H", "2i", 0.3719, 0.5899, 0.3056], ["H", "2i", 0.394, 0.3575, 0.4123], ["H", "2i", 0.4252, 0.4989, 0.8964], ["H", "2i", 0.4737, 0.3334, 0.9836], ["H", "2i", 0.4878, 0.1337, 0.5402], ["H", "2i", 0.5228, 0.3056, 0.8691], ["Zn", "2i", 0.313, 0.2049, 0.242], ["C", "2i", 0.0054, 0.8523, 0.1226], ["C", "2i", 0.0615, 0.7604, 0.9789], ["C", "2i", 0.1248, 0.8381, 0.0444], ["C", "2i", 0.1294, 0.5687, 0.5948], ["C", "2i", 0.178, 0.2085, 0.8626], ["C", "2i", 0.1734, 0.661, 0.5087], ["C", "2i", 0.1782, 0.396, 0.6149], ["C", "2i", 0.2375, 0.2863, 0.9266], ["C", "2i", 0.2703, 0.5801, 0.4399], ["C", "2i", 0.2749, 0.3192, 0.5475], ["C", "2i", 0.3372, 0.1386, 0.5584], ["C", "2i", 0.4257, 0.3599, 0.9186], ["Cl", "2i", 0.1173, 0.0389, 0.3521], ["Cl", "2i", 0.1561, 0.4379, 0.1853], ["Cl", "2i", 0.4311, 0.0585, 0.1315], ["Cl", "2i", 0.4406, 0.6971, 0.7075]], "relaxed_in": "r²SCAN+rVV10", "starting_structure": "a measured one from the Crystallography Open Database"}, "values": {"mean_charges_e": {"N": -1.33, "H": 0.21, "Zn": 1.15, "C": 0.26, "Cl": -0.7}, "charges_of_unlike_sites_e": {"N1": -1.35, "N2": -1.31, "N3": -1.29, "N4": -1.36, "H1": 0.1, "H2": 0.12, "H3": 0.48, "H4": 0.11, "H5": 0.49, "H6": 0.08, "H7": 0.07, "H8": 0.11, "H9": 0.49, "H10": 0.49, "H11": 0.07, "H12": 0.07, "H13": 0.47, "H14": 0.5, "H15": 0.06, "H16": 0.05, "H17": 0.05, "H18": 0.06, "C1": -0.02, "C2": 1.08, "C3": 0.03, "C4": -0.02, "C5": 0.03, "C6": 0.01, "C7": 0.03, "C8": 0.45, "C9": 1.08, "C10": 0.44, "C11": -0.01, "C12": -0.01}, "mean_basin_volumes_Å3": {"N": 15.2, "H": 5.4, "Zn": 12.3, "C": 9.8, "Cl": 33.8}}, "ground_state": {"method": "r²SCAN+rVV10", "program": "our DFT code", "energy_above_hull_meV_per_atom": 135, "magnetic_order": "none"}, "notes_on_the_results": {"notes": ["The remaining notes are on the crystal's structure and ground state.", "Its volume ends 7% smaller than in the measured structure from which it began. The calculation leaves out thermal and zero-point expansion."]}, "run_times": {"this_property": ["Our DFT code, r²SCAN+rVV10 single point with Bader charges (78 atoms, 50 k-points): 66 s on 16 vCPUs (Intel Xeon)."]}}